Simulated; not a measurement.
{"series": "Ions by the loss of X from PX2, in the gas", "what_changes": "the ligand X", "about": "These values are gathered from the members' own records, and the series may have further members that aren't given here. A pair of members is compared in the methods that have both. The methods disagree on it if two put it in opposite orders, each by more than any stated margin, and it's otherwise too close to tell if one is within that margin. Signs are counted likewise. A percentage is null where the mean size is within the margin. Agreement between methods doesn't show that they're right.", "quantities": [{"quantity": "the threshold at 0 K of dissociative attachment, with the electron on what is lost, in eV", "methods_and_checks": ["A threshold is the least energy that an electron has to bring for the parts at rest, with no barrier or resonance calculated, and a negative one means that the step gives out energy. Single points in PySCF, in a triple-zeta basis with diffuse functions (quadruple zeta for CCSD(T)), on ωB97X-D3(BJ) structures, with a shared spin–orbit shift and, unless the value is vertical, zero-point energy. A member may never have been made. Each ion has the lowest form that any start reached. Other isomers weren't searched for, and may lie lower. Thresholds of attachment aren't checked against measurements."], "members": [{"member": "e⁻ + PH2 → PH + H⁻ (X = H)", "ωB97M-V": 2.54, "PBE0-D3(BJ)": 2.61, "r²SCAN-D4": 2.57, "B2GP-PLYP-D3(BJ)": 2.68, "CCSD(T)": 2.52}, {"member": "e⁻ + PMe2 → PMe + CH3⁻ (X = Me)", "ωB97M-V": 2.9, "PBE0-D3(BJ)": 2.95, "r²SCAN-D4": 2.85, "B2GP-PLYP-D3(BJ)": 2.86, "CCSD(T)": 2.78}, {"member": "e⁻ + PEt2 → PEt + C2H5⁻ (X = Et)", "ωB97M-V": 3.09, "PBE0-D3(BJ)": 3.13, "r²SCAN-D4": 3.03, "B2GP-PLYP-D3(BJ)": 3.05, "CCSD(T)": 2.99}, {"member": "e⁻ + P(CF3)2 → P(CF3) + CF3⁻ (X = CF3, trifluoromethyl)", "ωB97M-V": 1.04, "PBE0-D3(BJ)": 1.17, "r²SCAN-D4": 1.14, "B2GP-PLYP-D3(BJ)": 1.01, "CCSD(T)": 0.98}, {"member": "e⁻ + P(vinyl)2 → P(vinyl) + C2H3⁻ (X = vinyl, vinyl)", "note": "P(vinyl) has 1 further P–C contact at a bonding distance (1.87 Å).", "ωB97M-V": 2.48, "PBE0-D3(BJ)": 2.75, "r²SCAN-D4": 2.76, "B2GP-PLYP-D3(BJ)": 2.58, "CCSD(T)": 2.45}, {"member": "e⁻ + P(SiH3)2 → P(SiH3) + SiH3⁻ (X = SiH3, silyl)", "ωB97M-V": 1.51, "PBE0-D3(BJ)": 1.58, "r²SCAN-D4": 1.55, "B2GP-PLYP-D3(BJ)": 1.64, "CCSD(T)": 1.48}, {"member": "e⁻ + PF2 → PF + F⁻ (X = F)", "ωB97M-V": 1.87, "PBE0-D3(BJ)": 1.81, "r²SCAN-D4": 1.82, "B2GP-PLYP-D3(BJ)": 1.7, "CCSD(T)": 1.73}, {"member": "e⁻ + PCl2 → PCl + Cl⁻ (X = Cl)", "ωB97M-V": -0.19, "PBE0-D3(BJ)": -0.15, "r²SCAN-D4": -0.19, "B2GP-PLYP-D3(BJ)": -0.27, "CCSD(T)": -0.3}, {"member": "e⁻ + PBr2 → PBr + Br⁻ (X = Br)", "ωB97M-V": -0.57, "PBE0-D3(BJ)": -0.51, "r²SCAN-D4": -0.55, "B2GP-PLYP-D3(BJ)": -0.61, "CCSD(T)": -0.69}, {"member": "e⁻ + PI2 → PI + I⁻ (X = I)", "ωB97M-V": -0.95, "PBE0-D3(BJ)": -0.85, "r²SCAN-D4": -0.93, "B2GP-PLYP-D3(BJ)": -0.91, "CCSD(T)": -1.03}, {"member": "e⁻ + P(NH2)2 → P(NH2) + NH2⁻ (X = NH2, amido)", "note": "The methods disagree on the spin of P(NH2): the singlet is lower in ωB97M-V, by up to 0.10 eV. The relaxed P(NH2) is taken as the triplet in every method.", "ωB97M-V": 2.72, "PBE0-D3(BJ)": 2.73, "r²SCAN-D4": 2.63, "B2GP-PLYP-D3(BJ)": 2.6, "CCSD(T)": 2.54}, {"member": "e⁻ + P(NMe2)2 → P(NMe2) + NMe2⁻ (X = NMe2, dimethylamido)", "note": "In the reference determinant of CCSD(T), P(NMe2) is a mixture of spins (⟨S²⟩ is 0.63, against 0.00 for a pure singlet), which makes CCSD(T) less sure.", "ωB97M-V": 2.25, "PBE0-D3(BJ)": 2.34, "r²SCAN-D4": 2.23, "B2GP-PLYP-D3(BJ)": 2.31, "CCSD(T)": 2.25}, {"member": "e⁻ + P(OH)2 → P(OH) + OH⁻ (X = OH, hydroxo)", "ωB97M-V": 2.43, "PBE0-D3(BJ)": 2.41, "r²SCAN-D4": 2.36, "B2GP-PLYP-D3(BJ)": 2.27, "CCSD(T)": 2.25}, {"member": "e⁻ + P(OMe)2 → P(OMe) + OCH3⁻ (X = OMe, methoxo)", "ωB97M-V": 2.16, "PBE0-D3(BJ)": 2.05, "r²SCAN-D4": 1.99, "B2GP-PLYP-D3(BJ)": 2.06, "CCSD(T)": 2.06}, {"member": "e⁻ + P(OEt)2 → P(OEt) + OEt⁻ (X = OEt, ethoxo)", "ωB97M-V": 2.05, "PBE0-D3(BJ)": 1.94, "r²SCAN-D4": 1.86, "B2GP-PLYP-D3(BJ)": 1.93, "CCSD(T)": 1.94}, {"member": "e⁻ + P(SH)2 → P(SH) + SH⁻ (X = SH, sulfanyl)", "note": "The singlet of P(SH) lies too close to its triplet to be sure of its spin.", "ωB97M-V": 0.54, "PBE0-D3(BJ)": 0.61, "r²SCAN-D4": 0.54, "B2GP-PLYP-D3(BJ)": 0.52, "CCSD(T)": 0.44}], "agreement": {"margin": 0.05, "all methods": {"on_each_member's_sign": {"agree": 16, "disagree": 0}, "on_each_pair's_order": {"agree": 114, "disagree": 3, "too_close_to_tell": 3}}, "PBE0-D3(BJ) against ωB97M-V": {"on_each_member's_sign": {"agree": 16, "disagree": 0}, "on_each_pair's_order": {"agree": 117, "disagree": 1, "too_close_to_tell": 2}, "mean_difference": 0.0437, "mean_absolute_difference_as_percent_of_the_mean_size": 4.4, "mean_absolute_difference_in_changes_between_members_as_percent_of_their_mean_size": 7.1}, "r²SCAN-D4 against ωB97M-V": {"on_each_member's_sign": {"agree": 16, "disagree": 0}, "on_each_pair's_order": {"agree": 116, "disagree": 2, "too_close_to_tell": 2}, "mean_difference": -0.0131, "mean_absolute_difference_as_percent_of_the_mean_size": 4.1, "mean_absolute_difference_in_changes_between_members_as_percent_of_their_mean_size": 8.1}, "B2GP-PLYP-D3(BJ) against ωB97M-V": {"on_each_member's_sign": {"agree": 16, "disagree": 0}, "on_each_pair's_order": {"agree": 116, "disagree": 1, "too_close_to_tell": 3}, "mean_difference": -0.0281, "mean_absolute_difference_as_percent_of_the_mean_size": 4.7, "mean_absolute_difference_in_changes_between_members_as_percent_of_their_mean_size": 8.0}, "CCSD(T) against ωB97M-V": {"on_each_member's_sign": {"agree": 16, "disagree": 0}, "on_each_pair's_order": {"agree": 117, "disagree": 0, "too_close_to_tell": 3}, "mean_difference": -0.0925, "mean_absolute_difference_as_percent_of_the_mean_size": 5.1, "mean_absolute_difference_in_changes_between_members_as_percent_of_their_mean_size": 4.3}}}, {"quantity": "the threshold at 0 K of dissociative ionisation, in eV", "methods_and_checks": ["A threshold is the least energy that an electron has to bring for the parts at rest, with no barrier or resonance calculated, and a negative one means that the step gives out energy. Single points in PySCF, in a triple-zeta basis with diffuse functions (quadruple zeta for CCSD(T)), on ωB97X-D3(BJ) structures, with a shared spin–orbit shift and, unless the value is vertical, zero-point energy. A member may never have been made. Each ion has the lowest form that any start reached. Other isomers weren't searched for, and may lie lower. The check that follows covers only the members that are marked as within it. On 16 measured thresholds of dissociative ionisation (of halomethanes, three hydrides and three carbonyls), ωB97M-V is off by a mean of 0.25 eV (2.1%), which passes the limit of 3% that was set beforehand, as do its trends."], "members": [{"member": "e⁻ + PH2 → PH⁺ + H + 2 e⁻ (X = H)", "ωB97M-V": 13.27, "PBE0-D3(BJ)": 13.45, "r²SCAN-D4": 13.63, "B2GP-PLYP-D3(BJ)": 13.25, "CCSD(T)": 13.37}, {"member": "e⁻ + PMe2 → PMe⁺ + CH3 + 2 e⁻ (X = Me)", "ωB97M-V": 11.62, "PBE0-D3(BJ)": 11.77, "r²SCAN-D4": 11.68, "B2GP-PLYP-D3(BJ)": 11.63, "CCSD(T)": 11.72}, {"member": "e⁻ + PEt2 → PEt⁺ + C2H5 + 2 e⁻ (X = Et)", "ωB97M-V": 10.81, "PBE0-D3(BJ)": 10.79, "r²SCAN-D4": 10.67, "B2GP-PLYP-D3(BJ)": 10.85, "CCSD(T)": 10.96}, {"member": "e⁻ + P(CF3)2 → P(CF3)⁺ (rearranged) + CF3 + 2 e⁻ (X = CF3, trifluoromethyl)", "note": "P(CF3)⁺ has 1 stretched or broken C–F bond (2.51 Å) and 1 new P–F contact at a bonding distance (1.55 Å). So this value isn't comparable with an intact ion's.", "ωB97M-V": 10.85, "PBE0-D3(BJ)": 10.85, "r²SCAN-D4": 10.75, "B2GP-PLYP-D3(BJ)": 10.84, "CCSD(T)": 11.05}, {"member": "e⁻ + P(vinyl)2 → P(vinyl)⁺ (rearranged) + C2H3 + 2 e⁻ (X = vinyl, vinyl)", "note": "P(vinyl)⁺ has 1 stretched or broken P–C bond (2.62 Å). So this value isn't comparable with an intact ion's.", "ωB97M-V": 11.89, "PBE0-D3(BJ)": 12.03, "r²SCAN-D4": 11.98, "B2GP-PLYP-D3(BJ)": 11.83, "CCSD(T)": 11.96}, {"member": "e⁻ + P(SiH3)2 → P(SiH3)⁺ (rearranged) + SiH3 + 2 e⁻ (X = SiH3, silyl)", "note": "P(SiH3)⁺ has 1 stretched or broken Si–H bond (2.60 Å) and 1 new P–H contact at a bonding distance (1.42 Å). So this value isn't comparable with an intact ion's.", "ωB97M-V": 10.85, "PBE0-D3(BJ)": 10.93, "r²SCAN-D4": 10.9, "B2GP-PLYP-D3(BJ)": 10.86, "CCSD(T)": 10.94}, {"member": "e⁻ + PCl2 → PCl⁺ + Cl + 2 e⁻ (X = Cl)", "ωB97M-V": 12.43, "PBE0-D3(BJ)": 12.64, "r²SCAN-D4": 12.69, "B2GP-PLYP-D3(BJ)": 12.39, "CCSD(T)": 12.4}, {"member": "e⁻ + PBr2 → PBr⁺ + Br + 2 e⁻ (X = Br)", "ωB97M-V": 11.52, "PBE0-D3(BJ)": 11.81, "r²SCAN-D4": 11.86, "B2GP-PLYP-D3(BJ)": 11.57, "CCSD(T)": 11.54}, {"member": "e⁻ + PI2 → PI⁺ + I + 2 e⁻ (X = I)", "ωB97M-V": 10.54, "PBE0-D3(BJ)": 10.82, "r²SCAN-D4": 10.8, "B2GP-PLYP-D3(BJ)": 10.58, "CCSD(T)": 10.49}, {"member": "e⁻ + P(NH2)2 → P(NH2)⁺ + NH2 + 2 e⁻ (X = NH2, amido)", "ωB97M-V": 10.75, "PBE0-D3(BJ)": 10.85, "r²SCAN-D4": 10.76, "B2GP-PLYP-D3(BJ)": 10.7, "CCSD(T)": 10.74}, {"member": "e⁻ + P(NMe2)2 → P(NMe2)⁺ + NMe2 + 2 e⁻ (X = NMe2, dimethylamido)", "ωB97M-V": 9.6, "PBE0-D3(BJ)": 9.61, "r²SCAN-D4": 9.45, "B2GP-PLYP-D3(BJ)": 9.53, "CCSD(T)": 9.59}, {"member": "e⁻ + P(OH)2 → P(OH)⁺ + OH + 2 e⁻ (X = OH, hydroxo)", "ωB97M-V": 12.42, "PBE0-D3(BJ)": 12.52, "r²SCAN-D4": 12.56, "B2GP-PLYP-D3(BJ)": 12.4, "CCSD(T)": 12.47}, {"member": "e⁻ + P(OMe)2 → P(OMe)⁺ + OCH3 + 2 e⁻ (X = OMe, methoxo)", "ωB97M-V": 11.41, "PBE0-D3(BJ)": 11.46, "r²SCAN-D4": 11.43, "B2GP-PLYP-D3(BJ)": 11.43, "CCSD(T)": 11.52}, {"member": "e⁻ + P(OEt)2 → P(OEt)⁺ + OEt + 2 e⁻ (X = OEt, ethoxo)", "note": "OEt keeps 1 imaginary mode, of up to 64i cm⁻¹, which pushing the atoms that way didn't remove.", "ωB97M-V": 11.19, "PBE0-D3(BJ)": 11.22, "r²SCAN-D4": 11.17, "B2GP-PLYP-D3(BJ)": 11.22, "CCSD(T)": 11.33}, {"member": "e⁻ + P(SH)2 → P(SH)⁺ + SH + 2 e⁻ (X = SH, sulfanyl)", "ωB97M-V": 10.97, "PBE0-D3(BJ)": 11.16, "r²SCAN-D4": 11.11, "B2GP-PLYP-D3(BJ)": 10.95, "CCSD(T)": 10.96}], "agreement": {"margin": 0.05, "all methods": {"on_each_member's_sign": {"agree": 15, "disagree": 0}, "on_each_pair's_order": {"agree": 91, "disagree": 6, "too_close_to_tell": 8}}, "PBE0-D3(BJ) against ωB97M-V": {"on_each_member's_sign": {"agree": 15, "disagree": 0}, "on_each_pair's_order": {"agree": 95, "disagree": 1, "too_close_to_tell": 9}, "mean_difference": 0.119, "mean_absolute_difference_as_percent_of_the_mean_size": 1.1, "mean_absolute_difference_in_changes_between_members_as_percent_of_their_mean_size": 11.3}, "r²SCAN-D4 against ωB97M-V": {"on_each_member's_sign": {"agree": 15, "disagree": 0}, "on_each_pair's_order": {"agree": 95, "disagree": 3, "too_close_to_tell": 7}, "mean_difference": 0.088, "mean_absolute_difference_as_percent_of_the_mean_size": 1.3, "mean_absolute_difference_in_changes_between_members_as_percent_of_their_mean_size": 18.7}, "B2GP-PLYP-D3(BJ) against ωB97M-V": {"on_each_member's_sign": {"agree": 15, "disagree": 0}, "on_each_pair's_order": {"agree": 101, "disagree": 0, "too_close_to_tell": 4}, "mean_difference": -0.006, "mean_absolute_difference_as_percent_of_the_mean_size": 0.3, "mean_absolute_difference_in_changes_between_members_as_percent_of_their_mean_size": 4.4}, "CCSD(T) against ωB97M-V": {"on_each_member's_sign": {"agree": 15, "disagree": 0}, "on_each_pair's_order": {"agree": 97, "disagree": 1, "too_close_to_tell": 7}, "mean_difference": 0.0613, "mean_absolute_difference_as_percent_of_the_mean_size": 0.7, "mean_absolute_difference_in_changes_between_members_as_percent_of_their_mean_size": 8.5}}}, {"quantity": "the threshold at 0 K of dissociative attachment, with the electron on what remains, in eV", "methods_and_checks": ["A threshold is the least energy that an electron has to bring for the parts at rest, with no barrier or resonance calculated, and a negative one means that the step gives out energy. Single points in PySCF, in a triple-zeta basis with diffuse functions (quadruple zeta for CCSD(T)), on ωB97X-D3(BJ) structures, with a shared spin–orbit shift and, unless the value is vertical, zero-point energy. A member may never have been made. Each ion has the lowest form that any start reached. Other isomers weren't searched for, and may lie lower. Thresholds of attachment aren't checked against measurements."], "members": [{"member": "e⁻ + PH2 → PH⁻ + H (X = H)", "ωB97M-V": 2.28, "PBE0-D3(BJ)": 2.24, "r²SCAN-D4": 2.27, "B2GP-PLYP-D3(BJ)": 2.29, "CCSD(T)": 2.27}, {"member": "e⁻ + PMe2 → PMe⁻ + CH3 (X = Me)", "ωB97M-V": 2.32, "PBE0-D3(BJ)": 2.34, "r²SCAN-D4": 2.17, "B2GP-PLYP-D3(BJ)": 2.29, "CCSD(T)": 2.24}, {"member": "e⁻ + PEt2 → PEt⁻ + C2H5 (X = Et)", "ωB97M-V": 2.07, "PBE0-D3(BJ)": 2.06, "r²SCAN-D4": 1.88, "B2GP-PLYP-D3(BJ)": 2.05, "CCSD(T)": 2.02}, {"member": "e⁻ + P(CF3)2 → P(CF3)⁻ + CF3 (X = CF3, trifluoromethyl)", "ωB97M-V": 1.0, "PBE0-D3(BJ)": 0.9, "r²SCAN-D4": 0.84, "B2GP-PLYP-D3(BJ)": 0.9, "CCSD(T)": 0.93}, {"member": "e⁻ + P(vinyl)2 → P(vinyl)⁻ (rearranged) + C2H3 (X = vinyl, vinyl)", "note": "P(vinyl)⁻ has 1 stretched or broken P–C bond (2.88 Å). So this value isn't comparable with an intact ion's.", "ωB97M-V": 2.49, "PBE0-D3(BJ)": 2.45, "r²SCAN-D4": 2.29, "B2GP-PLYP-D3(BJ)": 2.41, "CCSD(T)": 2.4}, {"member": "e⁻ + P(SiH3)2 → P(SiH3)⁻ + SiH3 (X = SiH3, silyl)", "ωB97M-V": 1.3, "PBE0-D3(BJ)": 1.29, "r²SCAN-D4": 1.16, "B2GP-PLYP-D3(BJ)": 1.33, "CCSD(T)": 1.23}, {"member": "e⁻ + PCl2 → PCl⁻ + Cl (X = Cl)", "ωB97M-V": 2.22, "PBE0-D3(BJ)": 2.29, "r²SCAN-D4": 2.32, "B2GP-PLYP-D3(BJ)": 2.17, "CCSD(T)": 2.09}, {"member": "e⁻ + PBr2 → PBr⁻ + Br (X = Br)", "ωB97M-V": 1.36, "PBE0-D3(BJ)": 1.55, "r²SCAN-D4": 1.6, "B2GP-PLYP-D3(BJ)": 1.43, "CCSD(T)": 1.3}, {"member": "e⁻ + PI2 → PI⁻ + I (X = I)", "ωB97M-V": 0.49, "PBE0-D3(BJ)": 0.74, "r²SCAN-D4": 0.73, "B2GP-PLYP-D3(BJ)": 0.65, "CCSD(T)": 0.48}, {"member": "e⁻ + P(NH2)2 → P(NH2)⁻ + NH2 (X = NH2, amido)", "ωB97M-V": 2.79, "PBE0-D3(BJ)": 2.76, "r²SCAN-D4": 2.66, "B2GP-PLYP-D3(BJ)": 2.76, "CCSD(T)": 2.69}, {"member": "e⁻ + P(NMe2)2 → P(NMe2)⁻ + NMe2 (X = NMe2, dimethylamido)", "ωB97M-V": 2.15, "PBE0-D3(BJ)": 2.09, "r²SCAN-D4": 1.95, "B2GP-PLYP-D3(BJ)": 2.17, "CCSD(T)": 2.12}, {"member": "e⁻ + P(OH)2 → P(OH)⁻ + OH (X = OH, hydroxo)", "ωB97M-V": 3.52, "PBE0-D3(BJ)": 3.46, "r²SCAN-D4": 3.45, "B2GP-PLYP-D3(BJ)": 3.51, "CCSD(T)": 3.45}, {"member": "e⁻ + P(OMe)2 → P(OMe)⁻ + OCH3 (X = OMe, methoxo)", "ωB97M-V": 2.92, "PBE0-D3(BJ)": 2.81, "r²SCAN-D4": 2.76, "B2GP-PLYP-D3(BJ)": 2.99, "CCSD(T)": 2.93}, {"member": "e⁻ + P(OEt)2 → P(OEt)⁻ + OEt (X = OEt, ethoxo)", "note": "OEt keeps 1 imaginary mode, of up to 64i cm⁻¹, which pushing the atoms that way didn't remove.", "ωB97M-V": 2.9, "PBE0-D3(BJ)": 2.78, "r²SCAN-D4": 2.74, "B2GP-PLYP-D3(BJ)": 2.97, "CCSD(T)": 2.93}, {"member": "e⁻ + P(SH)2 → P(SH)⁻ + SH (X = SH, sulfanyl)", "ωB97M-V": 1.46, "PBE0-D3(BJ)": 1.51, "r²SCAN-D4": 1.46, "B2GP-PLYP-D3(BJ)": 1.44, "CCSD(T)": 1.37}], "agreement": {"margin": 0.05, "all methods": {"on_each_member's_sign": {"agree": 15, "disagree": 0}, "on_each_pair's_order": {"agree": 94, "disagree": 3, "too_close_to_tell": 8}}, "PBE0-D3(BJ) against ωB97M-V": {"on_each_member's_sign": {"agree": 15, "disagree": 0}, "on_each_pair's_order": {"agree": 97, "disagree": 0, "too_close_to_tell": 8}, "mean_difference": 0.0, "mean_absolute_difference_as_percent_of_the_mean_size": 3.7, "mean_absolute_difference_in_changes_between_members_as_percent_of_their_mean_size": 12.0}, "r²SCAN-D4 against ωB97M-V": {"on_each_member's_sign": {"agree": 15, "disagree": 0}, "on_each_pair's_order": {"agree": 98, "disagree": 2, "too_close_to_tell": 5}, "mean_difference": -0.066, "mean_absolute_difference_as_percent_of_the_mean_size": 6.9, "mean_absolute_difference_in_changes_between_members_as_percent_of_their_mean_size": 16.9}, "B2GP-PLYP-D3(BJ) against ωB97M-V": {"on_each_member's_sign": {"agree": 15, "disagree": 0}, "on_each_pair's_order": {"agree": 101, "disagree": 0, "too_close_to_tell": 4}, "mean_difference": 0.006, "mean_absolute_difference_as_percent_of_the_mean_size": 2.5, "mean_absolute_difference_in_changes_between_members_as_percent_of_their_mean_size": 8.0}, "CCSD(T) against ωB97M-V": {"on_each_member's_sign": {"agree": 15, "disagree": 0}, "on_each_pair's_order": {"agree": 102, "disagree": 0, "too_close_to_tell": 3}, "mean_difference": -0.0547, "mean_absolute_difference_as_percent_of_the_mean_size": 2.9, "mean_absolute_difference_in_changes_between_members_as_percent_of_their_mean_size": 5.4}}}]}